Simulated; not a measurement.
{"formula": "Cu2ZnSiTe2Se2", "space_group": "Fmm2", "property": "Seebeck coefficient against doping and temperature", "of": {"carriers": "holes"}, "method": {"name": "Boltzmann equation at a constant relaxation time, on r²SCAN's bands with spin–orbit coupling", "program": "The DFT code and BoltzTraP2 26.3.1", "known_error": "In our tests on 18 doped crystals with gaps under 1 eV in r²SCAN, it missed 76 measured coefficients by 24 μV/K in the median, and nine in ten by under 100."}, "notes": ["BoltzTraP2 interpolated the bands from 250 k-points that symmetry leaves distinct, and misses further points near the edges by about 1 meV.", "The undoped values hang on the gap, and the coefficient above all on the assumption that electrons and holes have the same relaxation time. At 300 K they hold only for a perfect crystal, since a real one's defects can outnumber so few carriers.", "Each mass is that of one parabolic band with as many holes and the same conductivity or Seebeck coefficient. Those are of the holes alone, and count the undoped crystal's own among them.", "The values without an axis are for grains of all orientations side by side.", "While one sign of carrier conducts, the coefficient depends on how the relaxation time changes with energy, and not on its length. The second set of values has scattering in proportion to the density of states, which in doped crystals missed measurements by more, nearly always falling short, and sometimes had the wrong sign.", "Doping only moves the Fermi level in the static crystal's bands, which is crude at 10²¹ per cm³. Phonon drag and polarons are left out, and whether the crystal can be so doped or so heated isn't calculated.", "The remaining notes are on the crystal's structure and ground state.", "r²SCAN puts Cu's and Ag's filled d levels too high, so such a compound's gap is typically 0.6 to 1.1 eV too narrow, and can close."], "caution": "Some of these results are doubtful; see the notes after them.", "values": {"net_doping_per_cm3": [1e+18, 1e+19, 1e+20, 1e+21], "seebeck_coefficient_microvolt_per_K": {"300 K": [414, 233, 112, 61], "600 K": [85, 358, 217, 102], "900 K": [-55, 132, 278, 134]}, "seebeck_coefficient_with_scattering_by_density_of_states_microvolt_per_K": {"300 K": [308, 133, 29, 25], "600 K": [-195, 175, 89, 40], "900 K": [-198, -156, 109, 58]}, "seebeck_coefficient_by_axis_microvolt_per_K": {"a": {"300 K": [414, 232, 112, 64], "600 K": [195, 369, 220, 102], "900 K": [29, 212, 282, 130]}, "b": {"300 K": [380, 210, 130, 73], "600 K": [-257, 290, 250, 134], "900 K": [-230, -128, 300, 184]}, "c": {"300 K": [422, 241, 107, 43], "600 K": [28, 340, 196, 87], "900 K": [-111, 62, 254, 126]}}, "conductivity_over_relaxation_time_1e18_per_ohm_m_s": {"300 K": [0.073, 0.68, 5.3, 37], "600 K": [0.17, 0.53, 4.6, 35], "900 K": [0.92, 0.92, 4.0, 33]}, "conductivity_over_relaxation_time_by_axis_1e18_per_ohm_m_s": {"a": {"300 K": [0.16, 1.5, 12, 86], "600 K": [0.31, 1.2, 10, 81], "900 K": [1.6, 1.8, 9.1, 74]}, "b": {"300 K": [0.013, 0.11, 0.76, 7.5], "600 K": [0.081, 0.097, 0.79, 7.8], "900 K": [0.56, 0.4, 0.85, 8.3]}, "c": {"300 K": [0.044, 0.42, 3.5, 17], "600 K": [0.11, 0.32, 2.7, 16], "900 K": [0.62, 0.57, 2.2, 15]}}, "undoped_seebeck_coefficient_microvolt_per_K": {"300 K": -90, "600 K": -81, "900 K": -75}, "undoped_seebeck_coefficient_with_scattering_by_density_of_states_microvolt_per_K": {"300 K": -337, "600 K": -251, "900 K": -199}, "undoped_seebeck_coefficient_by_axis_microvolt_per_K": {"a": {"300 K": 87, "600 K": 28, "900 K": 6}, "b": {"300 K": -502, "600 K": -318, "900 K": -235}, "c": {"300 K": -159, "600 K": -129, "900 K": -127}}, "undoped_conductivity_over_relaxation_time_1e18_per_ohm_m_s": {"300 K": 0.003, "600 K": 0.17, "900 K": 0.95}, "undoped_conductivity_over_relaxation_time_by_axis_1e18_per_ohm_m_s": {"a": {"300 K": 0.0051, "600 K": 0.29, "900 K": 1.6}, "b": {"300 K": 0.0018, "600 K": 0.11, "900 K": 0.59}, "c": {"300 K": 0.0021, "600 K": 0.12, "900 K": 0.64}}, "undoped_carriers_of_each_sign_per_cm3": {"300 K": 1.7e+16, "600 K": 1.1e+18, "900 K": 7e+18}, "fermi_level_below_the_valence_band_top_eV": {"300 K": [-0.05, 0.01, 0.11, 0.28], "600 K": [-0.16, -0.07, 0.07, 0.27], "900 K": [-0.21, -0.16, 0.0, 0.24]}, "conductivity_mass_in_electron_masses": {"300 K": [0.39, 0.41, 0.53, 0.77], "600 K": [0.54, 0.55, 0.61, 0.81], "900 K": [0.67, 0.68, 0.71, 0.87]}, "seebeck_mass_in_electron_masses": {"300 K": [0.54, 0.59, 0.89, 2.1], "600 K": [0.96, 0.98, 1.2, 1.8], "900 K": [1.3, 1.3, 1.4, 1.7]}, "highest_power_factor_over_relaxation_time_1e10_W_per_m_K2_s": {"300 K": 14, "600 K": 37, "900 K": 59}, "doping_at_that_power_factor_per_cm3": {"300 K": 8e+20, "600 K": 8e+20, "900 K": 8e+20}, "seebeck_coefficient_at_that_power_factor_microvolt_per_K": {"300 K": 68, "600 K": 116, "900 K": 146}, "with_a_coefficient_of_at_least_100_microvolt_per_K": {"highest_power_factor_over_relaxation_time_1e10_W_per_m_K2_s": {"300 K": 7.7}, "doping_at_that_power_factor_per_cm3": {"300 K": 2e+20}, "seebeck_coefficient_at_that_power_factor_microvolt_per_K": {"300 K": 101}}, "gap_of_these_bands_eV": 0.3}, "structure": {"cell": {"a": 8.094, "b": 8.215, "c": 11.456}, "sites": [["Cu", "8b", 0.25, 0.25, 0], ["Zn", "4a", 0, 0, 0.2297], ["Si", "4a", 0, 0, 0.7298], ["Te", "8c", 0, 0.2421, 0.8653], ["Se", "8d", 0.2351, 0, 0.6103]], "relaxed_in": "r²SCAN", "starting_structure": "a calculated one from the Open Quantum Materials Database"}, "ground_state": {"method": "r²SCAN", "program": "dft", "energy_above_hull_meV_per_atom": 48, "magnetic_order": "none"}, "notes_on_the_results": {"notes": ["The undoped crystal's own electrons and holes change the coefficient by 10 μV/K or more up to 10¹⁹ per cm³ at 600 K and up to 10¹⁹ at 900 K, and the second set's often at heavier doping and lower temperature too. Those values, of which some even have their sign reversed, hang on the gap, and on giving electrons and holes the same relaxation time. r²SCAN usually makes a gap too narrow. HSE06 gives these bands a gap of 0.85 eV.", "The bands have a gap of 0.30 eV, against a gap of 0.35 eV without spin–orbit coupling.", "Within 0.3 eV of their top, the valence bands have maxima at Γ (one valley), at the zone-boundary point k = (1, 0, 0) (one valley, 0.15 eV lower) and at Γ (one valley, 0.25 eV lower). Here k is in the reciprocal axes of the conventional cell. Valleys with a barrier of under 15 meV between them count as one.", "The highest power factor is sought among the dopings of 10¹⁷ to 10²¹ per cm³ that give the coefficient the carriers' own sign, and leave the Fermi level within 0.5 eV of the gap. At 300 K its coefficient is under 100 μV/K in size, so the carriers' own conduction of heat would leave a poor thermoelectric."]}, "run_times": {"this_property": ["r²SCAN+SOC single point with band energies, 4 runs (8 atoms, 96 k-points): from 15 s (bands at 8 k-points) to 39 s (bands at 119 k-points) on 16 vCPUs (AMD EPYC), summing to 1.9 min.", "BoltzTraP2, band interpolation and Boltzmann transport (8 atoms, 10 bands, 250 irreducible k-points): 11 s on 4 vCPUs (AMD EPYC).", "BoltzTraP2, band interpolation and search for valleys (8 atoms, 10 bands, 250 irreducible k-points): 9 s on 4 vCPUs (AMD EPYC).", "Together these used 31 vCPU-minutes."]}}